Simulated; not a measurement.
{"formula": "BaZnOS", "space_group": "Cmcm", "property": "relaxed structure and ground state", "method": {"name": "r²SCAN+D4", "program": "dft", "in_general": "The crystal is relaxed with density functional theory in a plane-wave PAW code, using r²SCAN+D4, with spin. That is r²SCAN, a meta-GGA functional, with the D4 correction for dispersion forces. DFT starts from a learned potential's guess (PET-MAD or PET-OMat) where that lies near the starting structure, and from the starting structure too where the guess goes far. A few collinear magnetic orders are tried wherever a moment survives, and the relaxation keeps the starting symmetry unless such an order lowers it. All this is at 0 K, for perfectly ordered crystals, without zero-point energy, spin–orbit coupling or a Hubbard U. D4 adds an attraction between pairs of atoms, whose strength goes by their elements, their numbers of neighbours and their estimated charges, and a term for triples. For many elements the pairs' strength can change abruptly with the number of neighbours, which put steps of up to 40 meV per atom in the energies of their measured crystals as we scaled the cells. Such steps turned up with Be, Na, Mg, K, Ca, Cr, Mn, Fe, Co, Ni, Rb, Sr, Tc, Ru, Pd, In, Sn, Cs, Ba, Eu, Re, Os, Tl and Pb, though seldom with some of them. Smaller ones, of up to about 7 meV per atom, also turned up with some of the other elements, most often Mo and W."}, "notes": ["The dispersion term of r²SCAN+D4 can change abruptly with an atom's number of neighbours. As we scaled measured crystals' cells, this put steps of up to 10 meV per atom in the energies of some with Ba. We didn't check this crystal or its elements' references for such a step. One could make its cell and energy wrong."], "structure": {"cell": {"a": 3.942, "b": 12.846, "c": 6.102}, "sites": [["Ba", "4c", 0, 0.3928, 0.25], ["Zn", "4c", 0, 0.0977, 0.25], ["O", "4a", 0, 0, 0], ["S", "4c", 0, 0.6927, 0.25]], "relaxed_in": "r²SCAN+D4", "starting_structure": "a measured one from the Crystallography Open Database", "before_relaxation": {"space_group": "Cmcm", "cell": {"a": 3.962, "b": 12.854, "c": 6.117}, "sites": [["Ba", "4c", 0, 0.3921, 0.25], ["Zn", "4c", 0, 0.0978, 0.25], ["O", "4a", 0, 0, 0], ["S", "4c", 0, 0.6939, 0.25]]}}, "values": {"volume_Å3_per_atom": 19.31, "density_g_per_cm3": 5.39, "formation_energy_eV_per_atom": -2.081, "band_gap_eV": 2.67, "least_direct_gap_eV": 3.02, "magnetic_order": "none"}, "measured": ["Measured at 240 K: a = 3.962 Å, b = 12.854 Å and c = 6.117 Å (Broadley et al., Inorganic Chemistry, 2005; COD 4310117). The relaxed volume is 0.8% smaller. In the measured cell, the relaxed fractional coordinates put every atom within 0.02 Å of its measured place."], "notes_on_the_results": {"notes": ["Relaxed BaZnOS: space group Cmcm, 8 atoms in the primitive cell, 19.31 Å³ per atom, 5.39 g/cm³", "Neighbours: Ba has 4 O at 2.85 Å and 4 S at 3.24 Å [1 more S at 3.85 Å]. Zn has 2 O at 1.98 Å (101° apart) and 2 S at 2.32 Å [ZnO₂S₂ tetrahedron, angles 101 to 116°]. O has 2 Zn at 1.98 Å (180° apart) and 4 Ba at 2.85 Å. S has 2 Zn at 2.32 Å (116° apart) and 4 Ba at 3.24 Å. The shortest Ba–Zn distance is 3.29 Å, Ba–Ba 3.94 Å and Zn–Zn 3.94 Å.", "Formation energy: −2.081 eV per atom, from bcc Ba (space group Im-3m), hcp Zn (space group P6_3/mmc), O₂ molecules and orthorhombic S₈ (space group Fddd).", "Magnetism: no moments survive from a start with parallel spins.", "Band gap (r²SCAN+D4): 2.67 eV, indirect, from Γ to the zone-boundary point k = (0, 1, 0). The least direct gap is 3.02 eV, at Γ. Here k is in the reciprocal axes of the conventional cell."]}, "run_times": {"this_calculation": ["r²SCAN+D4 single point, 2 runs (8 atoms): 8 s (60 k-points, spin-polarised) and 12 s (240 k-points) on 4 vCPUs (Intel Xeon).", "r²SCAN+D4 relaxation (8 atoms, 60 k-points, 6 steps): 12 s on 4 vCPUs (Intel Xeon).", "r²SCAN+D4 single point with band energies, 2 runs (8 atoms, 60 k-points): 11 s (bands at 8 k-points) and 16 s (bands at 83 k-points) on 4 vCPUs (Intel Xeon).", "Together these used 3.9 vCPU-minutes."]}}